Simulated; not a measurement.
{"formula": "Pt2In3", "space_group": "P-3m1", "property": "core-level shift in X-ray photoemission", "of": {"line": "Pt 4f", "reference": "platinum, in space group 225"}, "method": {"name": "r²SCAN without spin–orbit coupling, with a core electron lifted to the Fermi level on one atom in a supercell of 40 atoms, and the valence electrons relaxed (ΔSCF). Our own script subtracts the reference crystal's result", "program": "VASP 6.6.1", "known_error": "In our tests on 43 lines of metals it missed the measured shifts by 0.3 eV on average, and Pd's and Pt's in intermetallics were about 0.6 too high."}, "notes": ["A positive shift is a higher binding energy than the reference's. The initial-state part is from the level's depth in the ground state, and the screening part is positive where the hole is screened less well than in the reference. Satellites, vibrations and surfaces are left out.", "The level's depth is from the crystal's own cell, and the screening part from two runs of the supercell with the same settings, with the hole and without. There the hole's atom is a species of its own, and the others may have softer PAW files.", "The reference was calculated at its measured structure."], "values": {"binding_energy_from_the_fermi_level_eV": 71.93, "binding_energy_shift_eV": 0.86, "initial_state_part_eV": 0.08, "screening_part_eV": 0.78, "counted_from": "the Fermi level", "reference_counted_from": "the Fermi level"}, "structure": {"cell": {"a": 4.567, "c": 5.568}, "sites": [["Pt", "2d", "1/3", "2/3", 0.1622], ["In", "1a", 0, 0, 0], ["In", "2d", "1/3", "2/3", 0.6504]], "relaxed_in": "r²SCAN", "starting_structure": "a calculated one from the Materials Project"}, "ground_state": {"method": "r²SCAN", "program": "our DFT code", "energy_above_hull_meV_per_atom": 14, "magnetic_order": "none"}, "run_times": {"this_property": ["VASP, r²SCAN ground state with its core levels, 2 runs: 17 s (1 atom, 24×24×24 k-mesh) and 78 s (5 atoms, 972 k-points) on 16 vCPUs (AMD EPYC).", "VASP, r²SCAN ΔSCF core-level binding energy from a ground state and a core-hole run, 2 runs: 3.4 min (40 atoms, 36 k-points) and 4.8 min (27 atoms, 4×4×4 k-mesh) on 16 vCPUs.", "Together these used 2.6 vCPU-hours.", "Its runs, timed or not, include those on its reference."]}}